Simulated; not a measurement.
{"formula": "TiOCl", "space_group": "Pmmn", "property": "the elastic constants, and the bulk, shear and Young's moduli", "method": {"name": "small strains, starting from the crystal as relaxed in r²SCAN+D3", "program": "our DFT code", "run_in": "r²SCAN+D3", "as_run": ["Our DFT code strained the relaxed crystal, in r²SCAN+D3."], "by_quantity": ["bulk modulus: r²SCAN+D3, Hill's mean"], "in_general": "The cell is strained slightly along each independent direction, its atoms are relaxed, and the elastic constants are read from the stresses, in the ground state's own method and magnetic order. The moduli are Hill's means for a dense polycrystal at 0 K. They say how a perfect crystal gives at first, and nothing of when it yields or breaks. Our DFT code, VASP or ABINIT gives the forces and stresses, and our own scripts fit the constants to them. Outside our DFT code they also relax the atoms, and they correct VASP's stress for its cutoff."}, "notes": ["Our DFT code strained the relaxed crystal, in r²SCAN+D3."], "caution": "Some of these results are doubtful; see the notes after them.", "structure": {"origin_choice": 2, "cell": {"a": 3.356, "b": 3.761, "c": 8}, "sites": [["Ti", "2a", 0.25, 0.25, 0.1209], ["O", "2b", 0.25, 0.75, 0.0574], ["Cl", "2b", 0.25, 0.75, 0.6654]], "relaxed_in": "r²SCAN+D3", "starting_structure": "a measured one from the Crystallography Open Database"}, "values": {"bulk_modulus_in_GPa": 41, "shear_modulus_in_GPa": 28, "Young's_modulus_in_GPa": 68}, "notes_on_the_results": {"notes": ["Elastic constants in GPa (atoms relaxed under strains of about 1%, x along a and y in the plane of a and b, averaged over magnetic domains): C₁₁ = 85.6, C₁₂ = 28.7, C₁₃ = 19.2, C₂₂ = 223, C₂₃ = 17.1, C₃₃ = 33.7, C₄₄ = 13.3, C₅₅ = 16.9, C₆₆ = 50.6.", "A polycrystal, by Hill's mean: bulk modulus 41.5 GPa, shear modulus 27.8 GPa, Young's modulus 68.2 GPa, Poisson's ratio 0.23. The crystal is so anisotropic that the mean is only a rough guide, since Reuss's and Voigt's bounds put the bulk modulus between 30.4 and 52.5 GPa and the shear modulus between 20.9 and 34.7 GPa."]}, "run_times": {"this_calculation": ["Our DFT code, r²SCAN+D3 relaxation in a fixed cell for the elastic constants, 9 runs (12 atoms, 1,360 k-points, spin-polarised): from 1.7 min (4 steps) to 25 min (5 steps) on 16 vCPUs, summing to 71 min.", "Our DFT code, r²SCAN+D3 single point for the elastic constants (12 atoms, 1,360 k-points, spin-polarised): 61 s on 16 vCPUs (AMD EPYC).", "Together these used 19 vCPU-hours."]}}